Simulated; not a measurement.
{"formula": "BaMgNiF6", "space_group": "P-31c", "property": "electric field gradients and quadrupole couplings", "method": {"name": "r²SCAN+U (U = 2.4 eV on Ni)", "program": "our DFT code", "known_error": "In our tests on 74 crystals, none a known magnet or with a U, 83 quadrupole couplings lay typically 10% from the measured ones, but small ones can be far off, and in four salts with nearly degenerate d orbitals Fe's Mössbauer splittings were mostly 1.6 to 3 times too large."}, "notes": ["The gradients are for atoms at rest. Vzz is the tensor's principal value of largest size. A coupling is the size of eQVzz/h, for the isotope's tabulated quadrupole moment Q (Stone, IAEA, INDC(NDS)-0833, 2021).", "The gradient at Ni is less sure than the known error says. In our repeats of gradients over 0.3 × 10²¹ V/m² that passed our other checks, our DFT code's and VASP's sizes differed by over a quarter at 17 of 48 sites of Ni and 12 of 44 of Ir, against 4% of all others.", "The gradients are those of the magnetic state, whose order, uneven filling of the orbitals or slight distortion can give a site a gradient or an asymmetry that the structure's symmetry forbids. Where it makes a site's atoms differ, the largest is given. An NQR line leaves out the hyperfine field of that order, which would split it.", "The remaining notes are on the crystal's structure and ground state.", "In our tests on five chlorides and bromides, the gap in r²SCAN with a U was up to 1.5 eV too narrow. We have tested no fluoride, whose gap may be several eV too narrow.", "r²SCAN+U can choose the wrong magnetic order, or give one to a crystal that really has none."], "caution": "The crystal's structure or ground state is in some doubt; see the notes after the results.", "structure": {"cell": {"a": 5.296, "c": 11.162}, "sites": [["Ba", "2b", 0, 0, 0], ["Mg", "2c", "1/3", "2/3", 0.25], ["Ni", "2d", "2/3", "1/3", 0.25], ["F", "12i", 0.0032, 0.3791, 0.1502]], "relaxed_in": "r²SCAN+U (U = 2.4 eV on Ni)", "starting_structure": "a calculated one from the Alexandria database"}, "values": {"sites": {"Ba": {"Vzz_1e21_V_per_m2": -8.75, "asymmetry": 0.0, "isotope": "137Ba", "quadrupole_coupling_size_MHz": 49.9, "highest_NQR_line_MHz": 25.0}, "Mg": {"Vzz_1e21_V_per_m2": 0.16, "asymmetry": 0.0, "Vzz_axis": "along c", "isotope": "25Mg", "quadrupole_coupling_size_MHz": 0.77, "highest_NQR_line_MHz": 0.231}, "Ni": {"Vzz_1e21_V_per_m2": 0.54, "asymmetry": 0.0, "isotope": "61Ni", "quadrupole_coupling_size_MHz": 2.12, "highest_NQR_line_MHz": 1.06}, "F": {"Vzz_1e21_V_per_m2": 4.41, "asymmetry": 0.75}}}, "ground_state": {"method": "r²SCAN+U", "program": "our DFT code", "energy_above_hull_meV_per_atom": 28, "magnetic_order": "ferromagnetic", "kind_of_order_is_decided_in_this_method": false}, "notes_on_the_results": {"notes": ["The remaining notes are on the crystal's structure and ground state.", "The magnetic order is undecided, since the lowest states are too close to rank with confidence."]}, "run_times": {"this_property": ["Our DFT code, r²SCAN+U single point with electric field gradients (18 atoms, 196 k-points, spin-polarised): 19 s on 16 vCPUs (AMD EPYC)."]}}